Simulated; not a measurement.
{"series": "The ions of Hf(NH2)2X, in the gas", "what_changes": "the ligand X", "about": "These values are gathered from the members' own records, and the series may have further members that aren't given here. A pair of members is compared in the methods that have both. The methods disagree on it if two put it in opposite orders, each by more than any stated margin, and it's otherwise too close to tell if one is within that margin. Signs are counted likewise. A percentage is null where the mean size is within the margin. Agreement between methods doesn't show that they're right.", "quantities": [{"quantity": "the vertical ionisation energy, in eV", "methods_and_checks": ["Single points in PySCF, in a triple-zeta basis with diffuse functions (quadruple zeta for CCSD(T)), on ωB97X-D3(BJ) structures, with a shared spin–orbit shift and, unless the value is vertical, zero-point energy. A member may never have been made. The check that follows covers only the members that are marked as within it. On 24 measured vertical ionisation energies of transition metals' compounds (d⁰ and d¹⁰ halides and oxides, metallocenes and two carbonyls), ωB97M-V is off by a mean of 0.22 eV (2.3%), which passes the limit of 5% that was set beforehand, as do its trends."], "members": [{"member": "HfCp(NH2)2 (X = Cp)", "ωB97M-V": 5.75, "PBE0-D3(BJ)": 5.81, "r²SCAN-D4": 5.9, "B2GP-PLYP-D3(BJ)": 5.76, "CCSD(T)": 5.8}, {"member": "HfCl(NH2)2 (X = Cl)", "ωB97M-V": 6.6, "PBE0-D3(BJ)": 6.64, "r²SCAN-D4": 6.7, "B2GP-PLYP-D3(BJ)": 6.58, "CCSD(T)": 6.61}, {"member": "Hf(NH2)3 (X = NH2, amido)", "ωB97M-V": 5.91, "PBE0-D3(BJ)": 5.97, "r²SCAN-D4": 6.02, "B2GP-PLYP-D3(BJ)": 5.9, "CCSD(T)": 5.95}, {"member": "Hf(NH2)2(NMe2) (X = NMe2, dimethylamido)", "ωB97M-V": 5.72, "PBE0-D3(BJ)": 5.76, "r²SCAN-D4": 5.82, "B2GP-PLYP-D3(BJ)": 5.68, "CCSD(T)": 5.73}], "agreement": {"margin": 0.05, "all methods": {"on_each_member's_sign": {"agree": 4, "disagree": 0}, "on_each_pair's_order": {"agree": 5, "disagree": 0, "too_close_to_tell": 1}}, "PBE0-D3(BJ) against ωB97M-V": {"on_each_member's_sign": {"agree": 4, "disagree": 0}, "on_each_pair's_order": {"agree": 5, "disagree": 0, "too_close_to_tell": 1}, "mean_difference": 0.05, "mean_absolute_difference_as_percent_of_the_mean_size": 0.8, "mean_absolute_difference_in_changes_between_members_as_percent_of_their_mean_size": 2.9}, "r²SCAN-D4 against ωB97M-V": {"on_each_member's_sign": {"agree": 4, "disagree": 0}, "on_each_pair's_order": {"agree": 5, "disagree": 0, "too_close_to_tell": 1}, "mean_difference": 0.115, "mean_absolute_difference_as_percent_of_the_mean_size": 1.9, "mean_absolute_difference_in_changes_between_members_as_percent_of_their_mean_size": 5.7}, "B2GP-PLYP-D3(BJ) against ωB97M-V": {"on_each_member's_sign": {"agree": 4, "disagree": 0}, "on_each_pair's_order": {"agree": 5, "disagree": 0, "too_close_to_tell": 1}, "mean_difference": -0.015, "mean_absolute_difference_as_percent_of_the_mean_size": 0.3, "mean_absolute_difference_in_changes_between_members_as_percent_of_their_mean_size": 5.7}, "CCSD(T) against ωB97M-V": {"on_each_member's_sign": {"agree": 4, "disagree": 0}, "on_each_pair's_order": {"agree": 5, "disagree": 0, "too_close_to_tell": 1}, "mean_difference": 0.0275, "mean_absolute_difference_as_percent_of_the_mean_size": 0.5, "mean_absolute_difference_in_changes_between_members_as_percent_of_their_mean_size": 5.4}}}, {"quantity": "the adiabatic ionisation energy, in eV", "methods_and_checks": ["Single points in PySCF, in a triple-zeta basis with diffuse functions (quadruple zeta for CCSD(T)), on ωB97X-D3(BJ) structures, with a shared spin–orbit shift and, unless the value is vertical, zero-point energy. A member may never have been made. Each ion has the lowest form that any start reached. Other isomers weren't searched for, and may lie lower. The check that follows covers only the members that are marked as within it. On 23 measured adiabatic ionisation energies of transition metals' compounds (small oxides, carbonyls, Cp compounds and three monofluorides), ωB97M-V is off by a mean of 0.22 eV (2.9%), which passes the limit of 5% that was set beforehand, as do its trends."], "members": [{"member": "HfCp(NH2)2 (X = Cp)", "ωB97M-V": 5.47, "PBE0-D3(BJ)": 5.52, "r²SCAN-D4": 5.59, "B2GP-PLYP-D3(BJ)": 5.5, "CCSD(T)": 5.56}, {"member": "HfCl(NH2)2 (X = Cl)", "ωB97M-V": 6.42, "PBE0-D3(BJ)": 6.43, "r²SCAN-D4": 6.47, "B2GP-PLYP-D3(BJ)": 6.42, "CCSD(T)": 6.48}, {"member": "Hf(NH2)3 (X = NH2, amido)", "ωB97M-V": 5.76, "PBE0-D3(BJ)": 5.79, "r²SCAN-D4": 5.83, "B2GP-PLYP-D3(BJ)": 5.78, "CCSD(T)": 5.86}, {"member": "Hf(NH2)2(NMe2) (X = NMe2, dimethylamido)", "ωB97M-V": 5.57, "PBE0-D3(BJ)": 5.59, "r²SCAN-D4": 5.64, "B2GP-PLYP-D3(BJ)": 5.55, "CCSD(T)": 5.64}], "agreement": {"margin": 0.05, "all methods": {"on_each_member's_sign": {"agree": 4, "disagree": 0}, "on_each_pair's_order": {"agree": 5, "disagree": 0, "too_close_to_tell": 1}}, "PBE0-D3(BJ) against ωB97M-V": {"on_each_member's_sign": {"agree": 4, "disagree": 0}, "on_each_pair's_order": {"agree": 6, "disagree": 0}, "mean_difference": 0.0275, "mean_absolute_difference_as_percent_of_the_mean_size": 0.5, "mean_absolute_difference_in_changes_between_members_as_percent_of_their_mean_size": 4.3}, "r²SCAN-D4 against ωB97M-V": {"on_each_member's_sign": {"agree": 4, "disagree": 0}, "on_each_pair's_order": {"agree": 5, "disagree": 0, "too_close_to_tell": 1}, "mean_difference": 0.0775, "mean_absolute_difference_as_percent_of_the_mean_size": 1.3, "mean_absolute_difference_in_changes_between_members_as_percent_of_their_mean_size": 6.9}, "B2GP-PLYP-D3(BJ) against ωB97M-V": {"on_each_member's_sign": {"agree": 4, "disagree": 0}, "on_each_pair's_order": {"agree": 5, "disagree": 0, "too_close_to_tell": 1}, "mean_difference": 0.0075, "mean_absolute_difference_as_percent_of_the_mean_size": 0.3, "mean_absolute_difference_in_changes_between_members_as_percent_of_their_mean_size": 5.6}, "CCSD(T) against ωB97M-V": {"on_each_member's_sign": {"agree": 4, "disagree": 0}, "on_each_pair's_order": {"agree": 6, "disagree": 0}, "mean_difference": 0.08, "mean_absolute_difference_as_percent_of_the_mean_size": 1.4, "mean_absolute_difference_in_changes_between_members_as_percent_of_their_mean_size": 4.6}}}, {"quantity": "the adiabatic electron affinity, in eV", "methods_and_checks": ["Single points in PySCF, in a triple-zeta basis with diffuse functions (quadruple zeta for CCSD(T)), on ωB97X-D3(BJ) structures, with a shared spin–orbit shift and, unless the value is vertical, zero-point energy. A member may never have been made. Each ion has the lowest form that any start reached. Other isomers weren't searched for, and may lie lower. The check that follows covers only the members that are marked as within it. On 36 measured adiabatic electron affinities of transition metals' compounds (mostly oxides and carbonyls, with only two halides), ωB97M-V is off by a mean of 0.20 eV (9.8%), which passes the limit of 12% that was set beforehand, as do its trends."], "members": [{"member": "HfCp(NH2)2 (X = Cp)", "note": "The lowest form found of HfCp(NH2)2⁻ doesn't hold its electron in ωB97M-V."}, {"member": "HfCl(NH2)2 (X = Cl)", "ωB97M-V": 0.55, "PBE0-D3(BJ)": 0.47, "r²SCAN-D4": 0.39, "B2GP-PLYP-D3(BJ)": 0.64, "CCSD(T)": 0.75}, {"member": "Hf(NH2)3 (X = NH2, amido)", "ωB97M-V": 0.2, "PBE0-D3(BJ)": 0.15, "r²SCAN-D4": 0.08, "B2GP-PLYP-D3(BJ)": 0.32, "CCSD(T)": 0.42}, {"member": "Hf(NH2)2(NMe2) (X = NMe2, dimethylamido)", "ωB97M-V": 0.21, "PBE0-D3(BJ)": 0.15, "r²SCAN-D4": 0.1, "B2GP-PLYP-D3(BJ)": 0.3, "CCSD(T)": 0.41}], "agreement": {"margin": 0.05, "all methods": {"on_each_member's_sign": {"agree": 3, "disagree": 0}, "on_each_pair's_order": {"agree": 2, "disagree": 0, "too_close_to_tell": 1}}, "PBE0-D3(BJ) against ωB97M-V": {"on_each_member's_sign": {"agree": 3, "disagree": 0}, "on_each_pair's_order": {"agree": 2, "disagree": 0, "too_close_to_tell": 1}, "mean_difference": -0.0633, "mean_absolute_difference_as_percent_of_the_mean_size": 19.8, "mean_absolute_difference_in_changes_between_members_as_percent_of_their_mean_size": 8.6}, "r²SCAN-D4 against ωB97M-V": {"on_each_member's_sign": {"agree": 3, "disagree": 0}, "on_each_pair's_order": {"agree": 2, "disagree": 0, "too_close_to_tell": 1}, "mean_difference": -0.13, "mean_absolute_difference_as_percent_of_the_mean_size": 40.6, "mean_absolute_difference_in_changes_between_members_as_percent_of_their_mean_size": 14.3}, "B2GP-PLYP-D3(BJ) against ωB97M-V": {"on_each_member's_sign": {"agree": 3, "disagree": 0}, "on_each_pair's_order": {"agree": 2, "disagree": 0, "too_close_to_tell": 1}, "mean_difference": 0.1, "mean_absolute_difference_as_percent_of_the_mean_size": 31.2, "mean_absolute_difference_in_changes_between_members_as_percent_of_their_mean_size": 8.6}, "CCSD(T) against ωB97M-V": {"on_each_member's_sign": {"agree": 3, "disagree": 0}, "on_each_pair's_order": {"agree": 2, "disagree": 0, "too_close_to_tell": 1}, "mean_difference": 0.207, "mean_absolute_difference_as_percent_of_the_mean_size": 64.6, "mean_absolute_difference_in_changes_between_members_as_percent_of_their_mean_size": 5.7}}}, {"quantity": "the peak of the total cross section for ionisation by electrons, in Å²", "methods_and_checks": ["The binary-encounter-Bethe (BEB) model, on PySCF's Hartree–Fock orbitals with its threshold moved to DFT's ionisation energy, or on G₀W₀'s levels from ωB97X-D3(BJ). Both have core potentials beyond Ne. On 1 measured peak cross section of a transition metal's compound, BEB on Hartree–Fock's levels is off by 0.30 Å² (2.0%), but that is too few to judge."], "members": [{"member": "HfCp(NH2)2 (X = Cp)", "BEB on Hartree–Fock's levels": 21.0, "BEB on G₀W₀'s levels": 23.9}, {"member": "HfCl(NH2)2 (X = Cl)", "BEB on Hartree–Fock's levels": 12.9, "BEB on G₀W₀'s levels": 14.5}, {"member": "Hf(NH2)3 (X = NH2, amido)", "BEB on Hartree–Fock's levels": 12.8, "BEB on G₀W₀'s levels": 14.7}, {"member": "Hf(NH2)2(NMe2) (X = NMe2, dimethylamido)", "BEB on Hartree–Fock's levels": 18.0, "BEB on G₀W₀'s levels": 20.5}], "agreement": {"BEB on G₀W₀'s levels against BEB on Hartree–Fock's levels": {"on_each_member's_sign": {"agree": 4, "disagree": 0}, "on_each_pair's_order": {"agree": 5, "disagree": 1}, "mean_difference": 2.22, "mean_absolute_difference_as_percent_of_the_mean_size": 13.8, "mean_absolute_difference_in_changes_between_members_as_percent_of_their_mean_size": 15.2}}}, {"quantity": "the mean static electronic polarisability, in Å³", "methods_and_checks": ["ωB97M-V without its VV10 term, in PySCF, with all electrons in x2c-TZVPPall and diffuse functions. The polarisability is the electronic part alone, from the dipole in small static fields. The check that follows covers only the members that are marked as within it. On 16 measured polarisabilities (of hydrides, halides, three metallocenes and OsO4), ωB97M-V is off by a mean of 0.31 Å³ (3.6%), which passes the limit of 6% that was set beforehand, as do its trends."], "members": [{"member": "HfCp(NH2)2 (X = Cp)", "ωB97M-V": 17.7}, {"member": "HfCl(NH2)2 (X = Cl)", "ωB97M-V": 12.3}, {"member": "Hf(NH2)3 (X = NH2, amido)", "ωB97M-V": 12.5}, {"member": "Hf(NH2)2(NMe2) (X = NMe2, dimethylamido)", "ωB97M-V": 16.4}]}]}